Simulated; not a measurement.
{"formula": "C24H44N2O4", "space_group": "P-1", "property": "refractive index and optical absorption", "method": {"name": "r²SCAN+rVV10 by independent particles, moved to HSE06's gap, without excitons, local fields, phonons or spin–orbit coupling", "program": "dft", "known_error": "In our tests on three crystals of molecules or rare-gas atoms the refractive index was 6 to 9% too high, partly because their relaxed cells are denser than the measured ones."}, "notes": ["Local fields, which are strong in a molecule or a molecular ion, would lower the index most along its bonds, and can halve the birefringence, though they hardly changed a carbonate's.", "The onsets rest on HSE06's gap, which is too narrow in such crystals, and leave out excitons, which lower a real edge and so take back much of that error, or reverse it. In our two tests, that gap lay 0.3 and 0.4 eV above the measured edge of absorption.", "Coordinates of k are in the reciprocal axes of the conventional cell.", "The remaining notes are on the crystal's structure and ground state.", "In a crystal of molecules, the gap in r²SCAN+rVV10 was typically 35 to 45% narrower than by G₀W₀ in our tests."], "structure": {"cell": {"a": 5.391, "b": 6.756, "c": 17.218, "alpha": 77.04, "beta": 81.94, "gamma": 75.21}, "sites": [["C", "2i", 0.0462, 0.3076, 0.485], ["C", "2i", 0.1206, 0.6541, 0.2567], ["C", "2i", 0.1341, 0.44, 0.2397], ["C", "2i", 0.1267, 0.2579, 0.6952], ["C", "2i", 0.1278, 0.0437, 0.6812], ["C", "2i", 0.1516, 0.2399, 0.9534], ["C", "2i", 0.184, 0.6067, 0.4747], ["C", "2i", 0.3722, 0.3622, 0.1857], ["C", "2i", 0.3615, 0.9447, 0.6328], ["C", "2i", 0.3843, 0.1469, 0.1699], ["C", "2i", 0.3851, 0.1481, 0.9011], ["C", "2i", 0.3859, 0.9339, 0.8862], ["H", "2i", 0.0267, 0.7406, 0.074], ["H", "2i", 0.0423, 0.9526, 0.3479], ["H", "2i", 0.0391, 0.5541, 0.7885], ["H", "2i", 0.0877, 0.1527, 0.4714], ["H", "2i", 0.1397, 0.7643, 0.2], ["H", "2i", 0.1289, 0.3271, 0.2963], ["H", "2i", 0.1126, 0.934, 0.7382], ["H", "2i", 0.1508, 0.3647, 0.6382], ["H", "2i", 0.137, 0.1391, 0.0123], ["H", "2i", 0.1605, 0.3931, 0.9622], ["H", "2i", 0.2064, 0.1519, 0.1445], ["H", "2i", 0.2062, 0.9423, 0.8611], ["H", "2i", 0.2871, 0.6459, 0.2885], ["H", "2i", 0.2933, 0.2473, 0.7269], ["H", "2i", 0.3314, 0.6942, 0.4532], ["H", "2i", 0.3746, 0.4736, 0.1285], ["H", "2i", 0.3856, 0.0352, 0.227], ["H", "2i", 0.3961, 0.2559, 0.8435], ["H", "2i", 0.3861, 0.8219, 0.9433], ["H", "2i", 0.4385, 0.8631, 0.0717], ["H", "2i", 0.4544, 0.6409, 0.7869], ["H", "2i", 0.4876, 0.3038, 0.4099], ["O", "2i", 0.3491, 0.7593, 0.6223], ["O", "2i", 0.4561, 0.9763, 0.394], ["N", "2i", 0.2284, 0.4144, 0.4601]], "relaxed_in": "r²SCAN+rVV10", "starting_structure": "a measured one from the Crystallography Open Database"}, "values": {"refractive_index_at_long_wavelengths": 1.59, "electronic_permittivity": 2.53, "refractive_index_at_589_nm": 1.61, "refractive_index_at_589_nm_by_polarisation": {"at 32° from c": 1.53, "at 50° from b": 1.62, "at 39° from a": 1.66}, "birefringence_at_long_wavelengths": 0.121, "birefringence_at_589_nm": 0.131, "abbe_number": 53, "onset_of_direct_absorption_at_1_per_μm_eV": 4.79, "onset_above_band_gap_eV": 0.02, "onset_of_direct_absorption_at_10_per_μm_eV": 5.59, "direct_absorption_at_589_nm_per_μm": 0, "efficiency_of_an_ideal_solar_cell_0.5_μm_thick_by_direct_absorption_percent": 0.0}, "ground_state": {"method": "r²SCAN+rVV10", "program": "dft", "energy_above_hull_meV_per_atom": 87, "magnetic_order": "none"}, "notes_on_the_results": {"notes": ["Every transition is moved up by 1.31 eV, which makes the least direct gap 4.79 eV, as in HSE06. That is also its band gap, to within 0.02 eV.", "The transition across r²SCAN+rVV10's least direct gap, at a point near k = (0, 0.17, −0.08), is forbidden or nearly so: its Kane energy 2|p|²/m is under 0.01 eV. The first transition at that point whose mean Kane energy is 1 eV or more lies 2.79 eV higher.", "Some polarisation reaches 1 per μm at 4.79 eV, and each has done so by 5.77 eV. But they don't all reach it at once until 7.36 eV.", "Up to 12 eV, the mean ε₂, smoothed by 0.1 eV, has peaks of 1.0 at 5.7 eV, 0.58 at 6.7 eV, 0.99 at 7.6 eV and 1.5 at 8.5 eV.", "The remaining notes are on the crystal's structure and ground state.", "Its volume ends 9% smaller than in the measured structure from which it began. The calculation leaves out thermal and zero-point expansion."]}, "run_times": {"this_property": ["HSE06 single point with band energies (74 atoms, 12 k-points, bands at 7 k-points): 40 s on 16 vCPUs (AMD EPYC).", "r²SCAN+rVV10 single point with independent-particle optics (74 atoms, 32 k-points, 245 bands, k·p interpolation between the k-points): 45 s on 16 vCPUs (AMD EPYC).", "r²SCAN+rVV10 single point with independent-particle optics (74 atoms, 32 k-points, 1 k-point for the optics, 98 empty bands): 19 s on 16 vCPUs (AMD EPYC).", "Together these used 28 vCPU-minutes."]}}